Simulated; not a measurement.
{"formula": "MnIn2SeS3", "space_group": "P1", "property": "lattice thermal conductivity", "of": {"temperature_K": 300}, "method": {"name": "the phonons' Boltzmann equation with three-phonon, four-phonon and isotope scattering but none by spins, and wave-like tunnelling between branches, on forces from r²SCAN+rVV10", "program": "The DFT code, phono3py 4.13 and FourPhonon 1.3, with our own scripts for the force constants", "known_error": "In our test of r²SCAN near 300 K on 44 crystals that are bonded in three dimensions, it lay typically 13% above single crystals' measured values and 50% above polycrystals', and one in ten was off by a factor of 2. None of those was a metal or a magnet, or held hydrogen."}, "notes": ["Se and S are ordered here on sites with like surroundings, over which a real sample may mix them at random. The conductivity is the ordered model's. Scattering by disorder is left out, so the disordered alloy's may be several times lower, above all where it mixes unlike masses.", "The conductivity is a mean over directions, for the perfect lattice as it is at 0 K, whether or not that survives to this temperature.", "The force constants were fitted to the forces in 142 randomly displaced supercells, with Born charges found by perturbation theory with PBEsol+U, on the crystal as relaxed in that, with a U of 3.9 eV on Mn.", "The forces are those of the antiferromagnetic state that was calculated, at 0 K. Heat that the spins carry is left out, and so is their scattering of phonons. That scattering would lower the lattice's part, above all where the spins are disordered. In our test at 300 K, MnF₂, MnO and MnTe, and NiO and Fe₂O₃ with a U, came out at 0.7 to 1.4 times their measured conductivities, but Cr₂O₃ at 3.4 times.", "The strongest bonds set the cubic forces' share, which says little of a loosely held atom.", "The carriers' medians are weighted by the heat that each mode carries, and that of the free path needn't be the product of the other two. These medians follow whichever modes still carry the heat, so more scattering can raise them.", "Branches are counted from the lowest at each wavevector.", "The phonons' mesh has 1,521 wavevectors, and a listed mode's share of the heat is that of all its equivalent wavevectors together. The modes nearest Γ also stand for the longer waves that the mesh misses, so their shares, and those of the lowest frequencies, depend on the mesh.", "Tunnelling between branches is in the conductivity, and is left out of the shares of the heat and of the medians.", "The grains' walls are taken to scatter every phonon. The values by axis within one grain include tunnelling.", "An element's sites are numbered in the order in which the structure lists them.", "The heat capacity and the diffusivity too are the vibrations' alone.", "Wavevectors q are in the reciprocal axes of the conventional cell.", "The remaining notes are on the crystal's structure and ground state.", "Without a U, the gap in r²SCAN+rVV10 of a compound with moments on an open d shell can be several times too narrow.", "r²SCAN+rVV10 can choose the wrong magnetic order, or give one to a crystal that really has none."], "values": {"conductivity_W_per_m_K": 5.2, "conductivity_by_axis_W_per_m_K": {"a": 4.4, "b": 4.7, "c": 6.2}, "principal_conductivities_W_per_m_K": [4.3, 4.7, 6.5], "isotopically_pure_conductivity_W_per_m_K": 5.2, "conductivity_in_100_nm_grains_W_per_m_K": 2.7, "conductivity_by_axis_within_one_100_nm_grain_W_per_m_K": {"a": 2.3, "b": 2.5, "c": 3.2}, "frequency_below_which_heat_is_carried_in_100_nm_grains_cm-1": {"50%": 41, "90%": 78}, "percent_of_heat_by_the_lowest_three_branches_in_100_nm_grains": 83, "lattice_thermal_diffusivity_mm2_per_s": 3.4, "isochoric_heat_capacity_MJ_per_m3_K": 1.51, "heat_carriers": {"median_free_path_nm": 91, "median_speed_km_per_s": 2.1, "median_lifetime_ps": 41, "percent_of_heat_capacity_that_carries_half_the_heat": 0.96}, "frequency_below_which_heat_is_carried_cm-1": {"50%": 34, "90%": 61}, "percent_of_heat_by_frequency_cm-1": {"0 to 10": 4, "10 to 20": 18, "20 to 30": 19, "30 to 40": 24, "40 to 50": 18, "50 to 60": 7, "60 to 70": 3, "70 to 80": 3, "over 80": 5}, "percent_of_heat_by_branch": {"1": 31, "2": 33, "3": 26, "4": 2, "5": 3, "6": 1, "7 to 21": 3}, "modes_that_carry_the_most_heat": [{"branch": 3, "at": "q = (1/13, 0, 0)", "equivalent_wavevectors": 2, "frequency_cm-1": 18, "speed_km_per_s": 3.5, "lifetime_ps": 140, "percent_of_heat": 1.8}, {"branch": 3, "at": "q = (0, 1/13, 0)", "equivalent_wavevectors": 2, "frequency_cm-1": 18, "speed_km_per_s": 3.5, "lifetime_ps": 140, "percent_of_heat": 1.7}, {"branch": 1, "at": "q = (0, 1/13, 0)", "equivalent_wavevectors": 2, "frequency_cm-1": 9, "speed_km_per_s": 2.3, "lifetime_ps": 270, "percent_of_heat": 1.4}, {"branch": 1, "at": "q = (1/13, 0, 0)", "equivalent_wavevectors": 2, "frequency_cm-1": 9, "speed_km_per_s": 2.4, "lifetime_ps": 230, "percent_of_heat": 1.4}, {"branch": 3, "at": "q = (1/13, 0, −1/9)", "equivalent_wavevectors": 2, "frequency_cm-1": 25, "speed_km_per_s": 3.8, "lifetime_ps": 71, "percent_of_heat": 1.2}, {"branch": 3, "at": "q = (0, 1/13, −1/9)", "equivalent_wavevectors": 2, "frequency_cm-1": 25, "speed_km_per_s": 3.8, "lifetime_ps": 70, "percent_of_heat": 1.1}, {"branch": 3, "at": "q = (1/13, −1/13, 0)", "equivalent_wavevectors": 2, "frequency_cm-1": 22, "speed_km_per_s": 3.3, "lifetime_ps": 110, "percent_of_heat": 1.1}, {"branch": 2, "at": "q = (1/13, 0, 0)", "equivalent_wavevectors": 2, "frequency_cm-1": 13, "speed_km_per_s": 2.5, "lifetime_ps": 170, "percent_of_heat": 1.1}], "heat_capacity_weighted_anharmonic_linewidth_percent_of_frequency": 1.4, "cubic_forces_at_classical_thermal_displacements_percent_of_harmonic": 20, "four_phonon_percent_of_heat_carrying_phonons_scattering": 11, "tunnelling_percent_of_conductivity": 1}, "structure": {"cell": {"a": 5.595, "b": 5.634, "c": 6.836, "alpha": 113.71, "beta": 113.7, "gamma": 90.39}, "sites": [["Mn", "1a", 0, 0, 0], ["In", "1a", 0.2358, 0.7473, 0.4897], ["In", "1a", 0.4888, 0.5038, 0.9924], ["Se", "1a", 0.6385, 0.1366, 0.7183], ["S", "1a", 0.0934, 0.6168, 0.7373], ["S", "1a", 0.3769, 0.3648, 0.2511], ["S", "1a", 0.8595, 0.8963, 0.2511]], "relaxed_in": "r²SCAN+rVV10", "starting_structure": "a calculated one from the Open Quantum Materials Database"}, "ground_state": {"method": "r²SCAN+rVV10", "program": "dft", "energy_above_hull_meV_per_atom": 48, "magnetic_order": "antiferromagnetic"}, "notes_on_the_results": {"notes": ["The direction of the lowest principal value lies 27° from a.", "The conductivity would be 13% higher without four-phonon scattering, and unchanged in the relaxation-time approximation.", "Our own correction for the longest sound waves, which phono3py's mesh samples poorly, gives 11% of the conductivity.", "By the fitted force constants, the lowest optical mode at Γ is 74 cm⁻¹, with 48% of its kinetic energy on In (27% on In2 and 21% on In1), 25% on Se, 14% on Mn and 14% on S; and the lowest mode of the waves that double the cell, at q = (1/2, 1/2, 0), is 33 cm⁻¹, with 58% of its kinetic energy on In (37% on In1 and 21% on In2), 20% on Se and 13% on S. Under 40 cm⁻¹ the fit can be off by tens of cm⁻¹, and can hide a weak instability. A mode can be low because its atoms are heavy, so these shares needn't show which atom is held most loosely.", "A separate calculation of its harmonic spectrum, by frozen waves, found no imaginary mode at its own wavevectors."]}, "run_times": {"this_property": ["Drawing of randomly displaced supercells: 2 s on 4 vCPUs (AMD EPYC).", "r²SCAN+rVV10 single point, 146 runs (spin-polarised): from 15 s (42 atoms, 6 k-points) to 90 s (70 atoms, 12 k-points) on 16 vCPUs (AMD EPYC), summing to 78 min.", "PBEsol+U single point (14 atoms, 32 k-points, spin-polarised): 22 s on 4 vCPUs (AMD EPYC).", "PBEsol+U single point (14 atoms, 126 k-points, spin-polarised): 19 s on 16 vCPUs (AMD EPYC).", "PBEsol+U relaxation (14 atoms, 32 k-points, spin-polarised, 5 steps): 16 s on 16 vCPUs (AMD EPYC).", "PBEsol+U single point with band energies, 2 runs (14 atoms, 126 k-points, spin-polarised): 20 s (bands at 14 k-points) and 37 s (bands at 110 k-points) on 16 vCPUs (AMD EPYC).", "PBEsol+U DFPT permittivity and Born charges with their ground state (14 atoms, 72 k-points, further k-points of its own for the field's response, spin-polarised): 2.9 min on 16 vCPUs (AMD EPYC).", "phono3py and FourPhonon, phonon Boltzmann transport with three-phonon scattering and randomly sampled four-phonon processes, after a fit of force constants to given forces (7 atoms, 1,521 three-phonon q-points): 9.2 min on 16 vCPUs (AMD EPYC).", "Together these used 24 vCPU-hours."]}}